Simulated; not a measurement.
{"title": "Co-reactant's ligand exchange, on α-cristobalite SiO₂(101) with 4.9 single silanols per nm²: first AlMe₂Cl monomer binds at O–H and loses Me as CH₄; and in this step H₂O replaces the grafted group's Me with OH, releasing CH₄, helped by one H₂O from the gas, which passes the proton on", "sort": "co-reactant's ligand exchange", "process": "Steps of this sort occur in a co-reactant's half-cycle of atomic layer deposition. These molecules and this surface are one of many combinations that were calculated for comparison, and need not be a working process.", "equation": "O–AlMeCl* + H₂O + H₂O → O–AlCl(OH)* + CH₄ + H₂O", "notation": "A star marks what is bound to the surface. The atoms before a grafted atom count the surface's hydrogens that its ligands have taken, and it may be bonded to more. Me is methyl. Energies from the gas include the helping molecule's own adsorption.", "surface": "α-cristobalite SiO₂(101) with 4.9 single silanols per nm², carrying the product of O–H* + AlMe₂Cl → O–AlMeCl* + CH₄. Its Al atom is bonded to one O and one OH of the face's own", "molecules": ["AlMe₂Cl, chlorodimethylaluminium (DMAC)", "H₂O, water", "CH₄, methane"], "series": [{"series": "on α-cristobalite SiO₂(101) with 4.9 single silanols per nm²: first a precursor of Al binds at O–H and loses Me as CH₄; and in this step H₂O replaces the grafted group's Me with OH, releasing CH₄, helped by one H₂O from the gas, which passes the proton on", "what_changes": "the rest of the precursor", "here": "AlMe₂Cl monomer"}, {"series": "on α-cristobalite SiO₂(101) with 4.9 single silanols per nm²: first AlMe₂Cl monomer binds at O–H and loses Me as CH₄; and in this step H₂O replaces the grafted group's Me with OH, releasing CH₄, with or without a helper, whose own adsorption counts in energies from the gas", "what_changes": "the helping molecule", "here": "one H₂O from the gas, which passes the proton on"}], "method": {"slab": "The slab was cut from the bulk crystal, with two sheets of tetrahedra. Its lowest layers are held at the bulk's places, and their cut bonds are capped with H. Its top was annealed with the learned potential PET-MAD-S 1.6, and r²SCAN+rVV10 then chose among several forms. The cell has r²SCAN+rVV10's own lattice constants. For this record DFT relaxed all but the 40 held atoms of the slab's 117 (AlSi₃₂CH₁₈O₆₄Cl), in a periodic cell of 12.86 by 12.86 Å at 99° (1.63 nm²) that is 25 Å high.", "dft": "Plane-wave PAW DFT in our DFT code, with a cutoff of 540 eV (around which the plane waves fade out), the Γ point alone, Gaussian smearing of 0.01 eV and a dipole correction. Each gas is one molecule in a box, at the same cutoff. Structures were converged on r²SCAN+rVV10's own forces, to 0.03 eV/Å unless a doubt says otherwise, by our optimiser, in which a learned potential only chooses the next point. Each energy is then a single point with a search for lower electronic states, magnetic ones included. The values in HSE06-D3(BJ), rev-vdW-DF2, RPBE and ωB97M-V are such single points on r²SCAN+rVV10's structures, and not those methods' own minima or saddles. RPBE has no dispersion term, so can put a state that dispersion binds, as it does a large adsorbed molecule, far too high.", "search": "Paths were searched with the potential PET-MAD (PET-MAD-S 1.6, learned from r²SCAN without spin), with D3(BJ) added. From 1 choice of reacting atoms it relaxed 224 poses with the bonds half made, tried to climb from 32 of them to saddles, and drove the bonds from 20 other starts, and found 45 paths, repeats included. A second learned potential made 156 further searches for saddles and relaxed 200 poses of the adsorbed gas. The path that is given began as the second potential's proposal. 7 of the lowest paths were then tried in DFT. The record gives one that runs downhill from the gas if there is one, and otherwise the lowest, preferring those without side reactions. Each saddle has a negative curvature in DFT, and was followed down on both sides. A lower path, or another reaction altogether, may exist. Any barrier between the gas and the path's start wasn't searched for in DFT.", "clusters": "A value “on a cluster” is the slab's in ωB97M-V, plus the named method's less ωB97M-V's on CH18AlClO5Si3, which is cut from each structure around the reacting atoms, with H on its 10 cut bonds. A gas is its own cluster. Those runs are our DFT code's, all-electron and scalar-relativistic, with the functionals in x2c-TZVPPall with added diffuse functions, and with no counterpoise correction. CCSD(T) is on restricted Hartree–Fock orbitals, with a frozen core and frozen natural orbitals, in x2c-TZVPPall, and MP2 adds the step to x2c-QZVPPall with diffuse functions, without extrapolating. Whatever the cluster leaves out, such as most of a molecule's binding by dispersion, stays the hybrid's. As a test of the cut, the change from r²SCAN+rVV10 to ωB97M-V in the barrier differs by 0.00 eV between cluster and slab, or 0% of that value.", "zero_point_terms": "They are harmonic, from the vibrations of 15 atoms at and around the reacting bonds, with all the others held. Each is for r²SCAN+rVV10's own states, and needn't suit a method whose value is between others.", "warnings": "The optimiser's points go through the program's interface for dynamics, which can warn of a trajectory's energy whenever the search jumps to an unrelated structure. A real change of electronic state at a given structure shows against its single point, and is then listed as a doubt."}, "known_errors": ["This sort of step missed our check against measurements. Against 4 measured apparent activation energies, of silanes with silica's OH and of water with Al–CH₃, with zero-point terms added, r²SCAN+rVV10 was off by 0.27 eV on average (31% of their mean size), and too low in 2. On the same structures the error was 0.26 eV (30%) in HSE06-D3(BJ), 0.28 eV (33%) in rev-vdW-DF2, 0.48 eV (56%) in RPBE. Of 5 differences over 0.3 eV between those cases, r²SCAN+rVV10 had the right sign in 3, and was off by 0.45 eV (55%) on average. One reference was measured in supercritical CO₂, and one is our slope through two measured rates. No barrier of a metal precursor, or on a nitride, was checked. As a rough test of energies, one molecule's ligand exchanges in r²SCAN+rVV10 released this share of a whole cycle's measured heat, which includes the film's condensation: 72% for Al₂O₃.", "In 97 random steps of this kind, searched with one potential, a second search with twice the tries found a path more than 0.1 eV lower, or one with no barrier, in 16, where barriers averaged 0.9 eV. Three slower ones hadn't ended, and neither search can find a mechanism that wasn't among its routes.", "On our structures, mostly of non-metals, VASP's single points repeated 133 of r²SCAN+rVV10's barriers to 0.008 eV on average (1% of their mean size), and 159 reaction energies to 0.012 eV (1%). A finer k-mesh moved such values by under 0.01 eV on average (under 1%), and by 0.17 eV at most.", "Energies are electronic ones, extrapolated to no smearing, with no zero-point, thermal or entropy terms and no spin–orbit coupling. They hold for this slab and coverage, and the slab's size wasn't varied for this case."], "doubts": ["Some of these results are doubtful; see the notes after them."], "reacting_bonds": {"site_and_mechanism": "at the grafted Al, with H₂O passing the proton on", "bonds_to_form": ["H119–O121", "H122–C113", "Al112–O118"], "bonds_to_break": ["O121–H122", "O118–H119", "Al112–C113"]}, "outcome": "One saddle was found on the path. The path's largest rise is from the path's end to the products apart.", "values": [{"quantity": "barrier", "definition": "The energy of the saddle less that of the path's start.", "eV": {"r²SCAN+rVV10": 0.99, "CCSD(T) on a cluster": 1.24, "HSE06-D3(BJ)": 1.08, "rev-vdW-DF2": 1.0, "RPBE": 1.11, "ωB97M-V": 1.19}, "agreement": "The slab's 4 methods with dispersion span 0.20 eV, or 20% of r²SCAN+rVV10's value.", "zero_point_term_to_add_eV": {"r²SCAN+rVV10": -0.09}}, {"quantity": "saddle's energy from the gas", "definition": "The energy of the saddle less that of the reactants apart. It's negative where the saddle lies below the gas's level.", "eV": {"r²SCAN+rVV10": -0.77, "CCSD(T) on a cluster": -0.34, "HSE06-D3(BJ)": -0.62, "rev-vdW-DF2": -0.6, "RPBE": 0.0, "ωB97M-V": -0.44}, "agreement": "The slab's 4 methods with dispersion agree on the sign, and span 0.33 eV, or 43% of r²SCAN+rVV10's value.", "zero_point_term_to_add_eV": {"r²SCAN+rVV10": 0.11}}, {"quantity": "reverse barrier", "definition": "The energy of the saddle less that of the path's end.", "eV": {"r²SCAN+rVV10": 1.74, "CCSD(T) on a cluster": 2.02, "HSE06-D3(BJ)": 1.77, "rev-vdW-DF2": 1.7, "RPBE": 1.84, "ωB97M-V": 1.92}, "agreement": "The slab's 4 methods with dispersion span 0.22 eV, or 13% of r²SCAN+rVV10's value.", "zero_point_term_to_add_eV": {"r²SCAN+rVV10": -0.08}}, {"quantity": "largest rise", "definition": "Each method's own largest rise from one state to a later one, between the reactants and the products, among the states that it calculated. In r²SCAN+rVV10 it's from the path's end to the products apart.", "eV": {"r²SCAN+rVV10": 1.75, "CCSD(T) on a cluster": 1.69, "HSE06-D3(BJ)": 1.71, "rev-vdW-DF2": 1.61, "RPBE": 1.21, "ωB97M-V": 1.7}, "agreement": "The slab's 4 methods with dispersion span 0.14 eV, or 8% of r²SCAN+rVV10's value.", "zero_point_term_to_add_eV": {"r²SCAN+rVV10": -0.14}}, {"quantity": "adsorption energy", "definition": "The energy of the path's start less that of the reactants apart. It's negative where the gas binds. The value includes a change of the surface's own, in which O105–Al112 parted. Only places near the reacting sites were searched.", "eV": {"r²SCAN+rVV10": -1.76, "CCSD(T) on a cluster": -1.58, "HSE06-D3(BJ)": -1.69, "rev-vdW-DF2": -1.6, "RPBE": -1.11, "ωB97M-V": -1.63}, "agreement": "The slab's 4 methods with dispersion agree on the sign, and span 0.16 eV, or 9% of r²SCAN+rVV10's value. RPBE, without dispersion, has the same sign as r²SCAN+rVV10.", "zero_point_term_to_add_eV": {"r²SCAN+rVV10": 0.21}}, {"quantity": "reaction energy", "definition": "The energy of the products apart less that of the reactants apart. It's negative where the step releases energy. The surface after was relaxed from this path's end, and may not be in its lowest form.", "eV": {"r²SCAN+rVV10": -0.76, "CCSD(T) on a cluster": -0.67, "HSE06-D3(BJ)": -0.68, "rev-vdW-DF2": -0.69, "RPBE": -0.63, "ωB97M-V": -0.66}, "agreement": "The slab's 4 methods with dispersion agree on the sign, and span 0.10 eV, or 13% of r²SCAN+rVV10's value. RPBE, without dispersion, has the same sign as r²SCAN+rVV10.", "zero_point_term_to_add_eV": {"r²SCAN+rVV10": 0.05}}, {"quantity": "reaction energy to the lowest product found", "definition": "The same equation's energy, to the lowest product of a separate search over sites and conformers, which a learned potential proposed and DFT relaxed. No path to that product was calculated. This case's series take this value. Its route or site, before it relaxed: at the grafted Al, with H₂O passing the proton on. In it Al112 is bonded to O98, O118, O105 and Cl117; O118 is bonded to H120 and Al112.", "eV": {"r²SCAN+rVV10": -1.62, "HSE06-D3(BJ)": -1.51, "rev-vdW-DF2": -1.5, "RPBE": -1.5, "ωB97M-V": -1.55}, "agreement": "The slab's 4 methods with dispersion agree on the sign, and span 0.12 eV, or 7% of r²SCAN+rVV10's value. RPBE, without dispersion, has the same sign as r²SCAN+rVV10."}, {"quantity": "reaction energy before anything leaves", "definition": "The energy of the path's end less that of the reactants apart.", "eV": {"r²SCAN+rVV10": -2.51, "CCSD(T) on a cluster": -2.36, "HSE06-D3(BJ)": -2.39, "rev-vdW-DF2": -2.3, "RPBE": -1.84, "ωB97M-V": -2.36}, "agreement": "The slab's 4 methods with dispersion agree on the sign, and span 0.21 eV, or 8% of r²SCAN+rVV10's value. RPBE, without dispersion, has the same sign as r²SCAN+rVV10.", "zero_point_term_to_add_eV": {"r²SCAN+rVV10": 0.19}}, {"quantity": "desorption energy of what leaves", "definition": "The energy of the products apart less that of the path's end. It includes the surface's relaxation afterwards, and no barrier to it was searched for.", "eV": {"r²SCAN+rVV10": 1.75, "CCSD(T) on a cluster": 1.69, "HSE06-D3(BJ)": 1.71, "rev-vdW-DF2": 1.61, "RPBE": 1.21, "ωB97M-V": 1.7}, "agreement": "The slab's 4 methods with dispersion agree on the sign, and span 0.14 eV, or 8% of r²SCAN+rVV10's value. RPBE, without dispersion, has the same sign as r²SCAN+rVV10.", "zero_point_term_to_add_eV": {"r²SCAN+rVV10": -0.14}}], "rate_constants": {"about": "log₁₀ of rates in s⁻¹ over one saddle at one site, by harmonic transition-state theory. Each takes its method's energies, and r²SCAN+rVV10's quantum vibrations of the atoms that the zero-point terms cover, with those under 50 cm⁻¹ raised to that. The spread is that of the methods with dispersion. It isn't the whole error, since tunnelling, other paths, anharmonic motion and the other atoms' entropy are left out. None is given where a barrier is too low for the theory, or from a molecule that the method binds by under 3kT. They haven't been checked against measurements, and aren't rates of growth or etching.", "tables": [{"of": "From the path's start over the saddle. The molecule can desorb instead, so this doesn't rank gases by how readily they react. Another stretch of the step rises by more than this barrier, so the whole step can be slower.", "rates": [{"celsius": 100, "log10_per_second": {"r²SCAN+rVV10": 0.0, "CCSD(T) on a cluster": -3.3, "HSE06-D3(BJ)": -1.2, "rev-vdW-DF2": -0.2, "RPBE": -1.6, "ωB97M-V": -2.7}, "spread_in_decades": 3.3}, {"celsius": 200, "log10_per_second": {"r²SCAN+rVV10": 2.5, "CCSD(T) on a cluster": -0.1, "HSE06-D3(BJ)": 1.6, "rev-vdW-DF2": 2.4, "RPBE": 1.2, "ωB97M-V": 0.4}, "spread_in_decades": 2.6}, {"celsius": 300, "log10_per_second": {"r²SCAN+rVV10": 4.1, "CCSD(T) on a cluster": 2.0, "HSE06-D3(BJ)": 3.4, "rev-vdW-DF2": 4.0, "RPBE": 3.1, "ωB97M-V": 2.4}, "spread_in_decades": 2.1}, {"celsius": 400, "log10_per_second": {"r²SCAN+rVV10": 5.3, "CCSD(T) on a cluster": 3.5, "HSE06-D3(BJ)": 4.7, "rev-vdW-DF2": 5.2, "RPBE": 4.4, "ωB97M-V": 3.8}, "spread_in_decades": 1.8}]}, {"of": "Backwards from the path's end over the saddle. The molecule can desorb instead, so this doesn't rank gases by how readily they react.", "rates": [{"celsius": 100, "log10_per_second": {"r²SCAN+rVV10": -11.5, "CCSD(T) on a cluster": -15.3, "HSE06-D3(BJ)": -12.0, "rev-vdW-DF2": -11.1, "RPBE": -13.0, "ωB97M-V": -13.9}, "spread_in_decades": 4.2}, {"celsius": 200, "log10_per_second": {"r²SCAN+rVV10": -6.9, "CCSD(T) on a cluster": -9.9, "HSE06-D3(BJ)": -7.3, "rev-vdW-DF2": -6.6, "RPBE": -8.1, "ωB97M-V": -8.8}, "spread_in_decades": 3.3}, {"celsius": 300, "log10_per_second": {"r²SCAN+rVV10": -3.9, "CCSD(T) on a cluster": -6.4, "HSE06-D3(BJ)": -4.2, "rev-vdW-DF2": -3.6, "RPBE": -4.9, "ωB97M-V": -5.5}, "spread_in_decades": 2.8}, {"celsius": 400, "log10_per_second": {"r²SCAN+rVV10": -1.8, "CCSD(T) on a cluster": -3.9, "HSE06-D3(BJ)": -2.1, "rev-vdW-DF2": -1.6, "RPBE": -2.6, "ωB97M-V": -3.2}, "spread_in_decades": 2.3}]}]}, "states": {"about": "All of these are r²SCAN+rVV10's, unless a key names another method. An atom's number is its place in the cell, and a bonded neighbour is any atom within about 1.3 times the sum of the covalent radii, which at a saddle can be a mere contact. Energies count from the surface before the step, with any arriving gas far away. An imaginary wavenumber is from DFT's curvature along a direction that the optimiser's model gave, so its size is a lower limit. Stiff vibrations are the harmonic ones above 1300 cm⁻¹, of the atoms around the reacting bonds alone. A slab's gap and edges are those of the whole thin slab at its k-points, surface states and underside included, so they aren't the material's own. Where a molecule has no bound empty level, its LUMO is a state of its box. The dipole is the whole cell's, and is positive where its positive end is on top.", "in_order": [{"state": "the surface before the step", "is": "a minimum", "lengths_Å": {"Al112–C113": 1.93}, "stiff_vibrations_per_cm": [1447, 1450, 3017, 3090, 3092, 3548], "bonded_neighbours_Å": {"Al112": "O98 1.73, O105 1.96, C113 1.93, Cl117 2.16", "C113": "H114 1.09, H116 1.09, H115 1.09, Al112 1.93"}, "bader_charges_e": {"Al112": 2.5, "C113": -0.75}, "gap_eV": {"r²SCAN+rVV10": 5.53, "HSE06-D3(BJ)": 6.41}, "band_edges_from_the_vacuum_eV": {"r²SCAN+rVV10": {"highest_filled": -7.33, "lowest_empty": -1.79}, "HSE06-D3(BJ)": {"highest_filled": -7.99, "lowest_empty": -1.58}}, "dipole_e_Å": -0.28}, {"state": "the first arriving gas", "is": "a molecule of H₂O", "lengths_Å": {"O118–H119": 0.96}, "stiff_vibrations_per_cm": [1642, 3811, 3913], "bonded_neighbours_Å": {"O118": "H119 0.96, H120 0.96", "H119": "O118 0.96"}, "bader_charges_e": {"O118": -1.13, "H119": 0.57}, "homo_lumo_gap_eV": {"r²SCAN+rVV10": 7.22, "HSE06-D3(BJ)": 7.97}}, {"state": "the second arriving gas", "is": "a molecule of H₂O", "lengths_Å": {"O121–H122": 0.96}, "stiff_vibrations_per_cm": [1642, 3811, 3913], "bonded_neighbours_Å": {"O121": "H122 0.96, H123 0.96", "H122": "O121 0.96"}, "bader_charges_e": {"O121": -1.13, "H122": 0.57}, "homo_lumo_gap_eV": {"r²SCAN+rVV10": 7.22, "HSE06-D3(BJ)": 7.97}}, {"state": "the path's start", "is": "a minimum", "energy_eV": -1.76, "lengths_Å": {"H119–O121": 1.67, "H122–C113": 3.91, "Al112–O118": 1.86, "O121–H122": 0.96, "O118–H119": 0.99, "Al112–C113": 1.93}, "bonded_neighbours_Å": {"Al112": "O98 1.71, O118 1.86, C113 1.93, Cl117 2.19", "C113": "H114 1.09, H115 1.09, H116 1.10, Al112 1.93", "O118": "H120 0.99, H119 0.99, Al112 1.86", "H119": "O118 0.99", "O121": "H122 0.96, H123 0.98", "H122": "O121 0.96"}, "bader_charges_e": {"Al112": 2.5, "C113": -0.74, "O118": -1.38, "H119": 0.67, "O121": -1.21, "H122": 0.6, "sum over the atoms from the gas": -0.02}, "gap_eV": {"r²SCAN+rVV10": 5.69, "HSE06-D3(BJ)": 6.48}, "dipole_e_Å": 0.09, "other_bonds_since_the_reactants": "O105–Al112 parted"}, {"state": "the saddle", "is": "a saddle", "energy_eV": -0.77, "lengths_Å": {"H119–O121": 0.99, "H122–C113": 1.49, "Al112–O118": 1.76, "O121–H122": 1.17, "O118–H119": 1.7, "Al112–C113": 2.05}, "angles_deg": {"H122–O121–H119": 98, "O118–H119–O121": 140, "O121–H122–C113": 169, "Al112–C113–H122": 74, "H119–O118–Al112": 98, "C113–Al112–O118": 110}, "imaginary_wavenumber_per_cm": 713, "bonded_neighbours_Å": {"Al112": "O98 1.71, O118 1.76, C113 2.05, Cl117 2.17", "C113": "H114 1.09, H116 1.09, H115 1.10, Al112 2.05", "O118": "H120 0.97, Al112 1.76", "H119": "O121 0.99", "O121": "H123 0.99, H119 0.99, H122 1.17", "H122": "O121 1.17"}, "bader_charges_e": {"Al112": 2.53, "C113": -0.73, "O118": -1.46, "H119": 0.66, "O121": -1.2, "H122": 0.53}, "gap_eV": {"r²SCAN+rVV10": 6.38, "HSE06-D3(BJ)": 7.3}, "dipole_e_Å": 0.06, "other_bonds_since_the_reactants": "O105–Al112 parted"}, {"state": "the path's end", "is": "a minimum", "energy_eV": -2.51, "lengths_Å": {"H119–O121": 0.96, "H122–C113": 1.09, "Al112–O118": 1.72, "O121–H122": 4.16, "O118–H119": 3.58, "Al112–C113": 4.43}, "bonded_neighbours_Å": {"Al112": "O98 1.72, O118 1.72, O121 1.88, Cl117 2.12", "C113": "H122 1.09, H116 1.09, H114 1.09, H115 1.09", "O118": "H120 0.97, Al112 1.72", "H119": "O121 0.96", "O121": "H119 0.96, H123 0.99, Al112 1.88", "H122": "C113 1.09"}, "bader_charges_e": {"Al112": 2.57, "C113": 0.01, "O118": -1.46, "H119": 0.65, "O121": -1.34, "H122": -0.01}, "gap_eV": {"r²SCAN+rVV10": 5.84, "HSE06-D3(BJ)": 6.73}, "dipole_e_Å": -0.1, "other_bonds_since_the_reactants": "Al112–O121 formed, and O105–Al112 parted"}, {"state": "the surface after the step", "is": "a minimum", "lengths_Å": {"Al112–O118": 1.71}, "stiff_vibrations_per_cm": [3531, 3888], "bonded_neighbours_Å": {"Al112": "O118 1.71, O98 1.72, O70 2.07, Cl117 2.09", "O118": "H120 0.97, Al112 1.71"}, "bader_charges_e": {"Al112": 2.55, "O118": -1.47}, "gap_eV": {"r²SCAN+rVV10": 5.87, "HSE06-D3(BJ)": 6.73}, "band_edges_from_the_vacuum_eV": {"r²SCAN+rVV10": {"highest_filled": -7.59, "lowest_empty": -1.72}, "HSE06-D3(BJ)": {"highest_filled": -8.28, "lowest_empty": -1.55}}, "dipole_e_Å": -0.26, "other_bonds_since_the_reactants": "O70–Al112 formed, and O105–Al112 parted"}, {"state": "the first leaving gas", "is": "a molecule of CH₄", "lengths_Å": {"H122–C113": 1.09}, "bonded_neighbours_Å": {"C113": "H114 1.09, H116 1.09, H115 1.09, H122 1.09", "H122": "C113 1.09"}, "bader_charges_e": {"C113": 0.02, "H122": -0.01}, "homo_lumo_gap_eV": {"r²SCAN+rVV10": 9.74, "HSE06-D3(BJ)": 10.18}}, {"state": "the second leaving gas", "is": "a molecule of H₂O", "lengths_Å": {"H119–O121": 0.96}, "stiff_vibrations_per_cm": [1642, 3810, 3912], "bonded_neighbours_Å": {"H119": "O121 0.96", "O121": "H123 0.96, H119 0.96"}, "bader_charges_e": {"H119": 0.57, "O121": -1.13}, "homo_lumo_gap_eV": {"r²SCAN+rVV10": 7.22, "HSE06-D3(BJ)": 7.97}}]}, "structures": {"about": "Positions in Å of the reacting groups and the atoms that hold them, with the vacuum along +z. The slab is periodic in its plane, so two bonded atoms may be printed a cell apart. The minima and saddles are r²SCAN+rVV10's.", "the path's start": "O98 1.34 11.18 13.85; Al112 1.10 11.56 15.50; C113 0.54 10.16 16.71; H114 0.39 10.53 17.73; H115 1.28 9.36 16.77; H116 -0.40 9.70 16.39; Cl117 2.79 12.81 16.13; O118 -0.25 12.85 15.46; H119 -1.17 12.52 15.30; H120 -0.05 13.65 14.93; O121 -2.69 11.84 15.13; H122 -3.07 11.41 15.90; H123 -2.76 11.19 14.41", "the saddle": "O98 1.27 11.13 13.84; Al112 0.83 11.72 15.38; C113 0.25 10.12 16.51; H114 0.07 10.38 17.56; H115 1.30 9.82 16.43; H116 -0.25 9.16 16.32; Cl117 2.60 12.59 16.28; O118 -0.44 12.93 15.35; H119 -1.77 11.89 15.24; H120 -0.04 13.78 15.08; O121 -2.01 10.93 15.40; H122 -0.97 10.56 15.78; H123 -2.29 10.52 14.55", "the path's end": "O98 1.11 11.08 13.92; Al112 0.12 11.47 15.27; C113 2.43 7.72 15.69; H114 3.11 7.91 16.52; H115 2.38 8.59 15.05; H116 2.78 6.86 15.12; Cl117 0.93 10.79 17.11; O118 -0.53 13.06 15.24; H119 -1.53 9.67 15.79; H120 0.12 13.75 15.03; O121 -1.42 10.39 15.16; H122 1.43 7.51 16.09; H123 -1.97 10.22 14.36"}, "notes_on_the_results": {"doubts": ["This path's product lies 0.9 eV above the lowest that was found in r²SCAN+rVV10, so the rise to it is this path's alone, and the step's may be far lower."]}, "run_times": ["search for the lowest product with the learned potential PET-MAD and D3(BJ), 2 runs (122 to 123 atoms): 256 to 729 s each on 16 vCPUs (AMD EPYC).", "first guesses at the step's saddles with the learned potential PET-MAD and D3(BJ), 2 runs (122 to 123 atoms): 319 to 446 s each on 16 vCPUs (AMD EPYC, Intel Xeon).", "relaxations with a learned potential, and not DFT, 3 runs (115 to 123 atoms): 44 to 61 s each on one shared H100.", "checks of the proposed structures with the learned potential PET-MAD and D3(BJ), 3 runs (122 to 123 atoms): 39 to 480 s each on 8 vCPUs (AMD EPYC, Intel Xeon).", "r²SCAN+rVV10 relaxation in our DFT code, with the learned potential PET-MAD choosing the steps, 16 runs (112 to 123 atoms): 32 to 310 s each on 16 vCPUs (AMD EPYC, Intel Xeon).", "r²SCAN+rVV10 single point in our DFT code, with a search for lower electronic states, 19 runs (112 to 123 atoms): 43 to 205 s each on 16 vCPUs (AMD EPYC, Intel Xeon, Intel Xeon 6975P-C).", "r²SCAN+rVV10 relaxation of a molecule in our DFT code, with the learned potential PET-MAD choosing the steps, 5 runs (3 to 10 atoms): 12 to 48 s each on 8 vCPUs (AMD EPYC, Intel Xeon).", "r²SCAN+rVV10 single point of a molecule in our DFT code, with a search for lower electronic states, 5 runs (3 to 10 atoms): 15 to 170 s each on 8 vCPUs (AMD EPYC, Intel Xeon).", "search for the step's paths with the learned potential PET-MAD and D3(BJ) (123 atoms): 6,869 s on 16 vCPUs (AMD EPYC).", "searches for saddles and their ends with a learned potential, and not DFT, 3 runs (123 atoms): 37 to 341 s each on one shared H100.", "turning groups about their bonds, with no energies: 3 s on 4 vCPUs (AMD EPYC).", "r²SCAN+rVV10 search for saddles and their ends in our DFT code, with the learned potential PET-MAD choosing the steps (123 atoms): 2,751 s on 16 vCPUs (Intel Xeon).", "rev-vdW-DF2 single point in our DFT code, with a search for lower electronic states, 2 runs (115 to 117 atoms): 38 to 41 s each on 16 vCPUs (AMD EPYC).", "RPBE single point in our DFT code, with a search for lower electronic states, 2 runs (115 to 117 atoms): 35 to 70 s each on 16 vCPUs (AMD EPYC, Intel Xeon).", "HSE06-D3(BJ) single point in our DFT code, with a search for lower electronic states (115 atoms): 21 s on one H100.", "ωB97M-V single point in our DFT code, with a search for lower electronic states (115 atoms): 27 s on one H100.", "rev-vdW-DF2 single point of a molecule in our DFT code, with a search for lower electronic states, 3 runs (3 to 5 atoms): 11 to 30 s each on 8 vCPUs (AMD EPYC, Intel Xeon).", "RPBE single point of a molecule in our DFT code, with a search for lower electronic states, 3 runs (3 to 5 atoms): 6 to 17 s each on 8 vCPUs (AMD EPYC, Intel Xeon).", "HSE06-D3(BJ) single point of a molecule in our DFT code, with a search for lower electronic states, 3 runs (3 to 5 atoms): 12 to 33 s each on 8 vCPUs (AMD EPYC, Intel Xeon).", "ωB97M-V single point of a molecule in our DFT code, with a search for lower electronic states, 3 runs (3 to 5 atoms): 34 to 108 s each on 8 vCPUs (AMD EPYC, Intel Xeon).", "HSE06-D3(BJ) single point in our DFT code, with a search for lower electronic states (117 atoms): 19 s on one H200.", "ωB97M-V single point in our DFT code, with a search for lower electronic states (117 atoms): 27 s on one H200.", "rev-vdW-DF2 single points on 4 structures in our DFT code, with a search for lower electronic states (123 atoms): 246 s on 16 vCPUs (Intel Xeon 6975P-C).", "RPBE single points on 4 structures in our DFT code, with a search for lower electronic states (123 atoms): 193 s on 16 vCPUs (Intel Xeon).", "HSE06-D3(BJ) single points on 4 structures in our DFT code, with a search for lower electronic states (123 atoms): 73 s on one H100.", "ωB97M-V single points on 4 structures in our DFT code, with a search for lower electronic states (123 atoms): 132 s on one H100.", "r²SCAN+rVV10 force constants by finite differences in our DFT code, 5 runs (115 to 123 atoms): 661 to 1,295 s each on 16 vCPUs (AMD EPYC, Intel Xeon).", "r²SCAN+rVV10 force constants by finite differences in our DFT code, 3 runs (3 to 5 atoms): 35 to 185 s each on 8 vCPUs (AMD EPYC, Intel Xeon).", "single points of a molecule or a capped cluster in HSE06-D3(BJ), ωB97M-V, r²SCAN+rVV10, in a triple-zeta basis, in our DFT code, 8 runs (3 to 29 atoms): 4 to 151 s each on 8 vCPUs (AMD EPYC, Intel Xeon).", "CCSD(T) of a molecule or a capped cluster in a triple-zeta basis, with MP2 in a quadruple-zeta one, in our DFT code, 2 runs (21 to 23 atoms): 145 to 262 s each on 16 vCPUs (Intel Xeon).", "CCSD(T) of a molecule or a capped cluster in a triple-zeta basis, with MP2 in a quadruple-zeta one, in our DFT code, 3 runs (3 to 5 atoms): 4 to 19 s each on 8 vCPUs (AMD EPYC, Intel Xeon).", "CCSD(T) of a molecule or a capped cluster in a triple-zeta basis, with MP2 in a quadruple-zeta one, in our DFT code, 3 runs (29 atoms): 157 to 254 s each on 32 vCPUs (AMD EPYC 9755, Intel Xeon)."]}